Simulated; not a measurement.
{"material": "amorphous SiO₂/largely crystalline HfO₂ with an oxide layer of 50% Al and 50% Ca", "family": "dipole layers between amorphous silica and largely crystalline hafnia", "design": {"dopant": "Ca", "codopant": "Al", "share": 50}, "added_cations_1e14_per_cm2": {"Al": 3.63, "Ca": 3.63}, "method": "Learned potentials made this structure. NEP89 quenched the two films, and PET-MAD relaxed them, and then, with every mass set to 25 u, melted the middle of the stack at 5000 K, held it at 3200 K for 4.5 ps, cooled it to 1400 K in 9 ps and then to 100 K, and relaxed it. r²SCAN at 500 eV (PAW, Γ point, dipole correction) then relaxed it for up to 12 steps, towards 0.12 eV/Å. Atoms tagged 0 stayed where the potentials put them, and those tagged 2 moved as one body. The undoped stacks' and crystalline oxides' values were calculated beforehand in the DFT code, with the same PAW files. A threshold shift is the vacuum step of a blank, which is the same stack with a layer of HfO₂, less this stack's.", "check_against_measurements": "This method missed its check: for six elements, differences between mean shifts were 0.32 V off, where 0.25 was allowed and predicting no change gives 0.44. That supports a large change's direction, and not its size. The other quantities are unchecked. Measured with Al alone, in other stacks: +40 mV for each 10¹⁴/cm² (Suarez-Segovia et al., IEEE Electron Device Letters), and +0.12 V for 0.56 nm of its oxide (Zheng et al., IEEE Transactions on Electron Devices, 2022). No measured shift was compared for Ca.", "limits": "There is no silicon channel, gate metal or fixed charge, and the layer was put at the interface by hand. The potentials have no explicit long-range electrostatics. PET-MAD's energies favour large dipoles more than r²SCAN's do, so it probably exaggerates differences between layers. The slab's free faces can set its gap. The melt's height is fixed by an assumed volume for each oxide, which the added thickness mostly repeats.", "note": "This is one small glass. Its step scatters from glass to glass by 0.6 to 1.2 V, depending on the layer, so only the mean of many is a prediction. A state's shares are as the DFT code divides it among the atoms, and another division would give other shares.", "zero_of_the_shifts": "The blank only adds HfO₂ to HfO₂, which should shift nothing, yet its vacuum step lies 0.26 ± 0.05 V from that of the stack with no layer, for an unknown cause. So the zero of these shifts is unsure by about that much, and those from the blank were mostly more negative than the measured ones.", "threshold_shift_of_all_cells_V": {"mean": -0.407, "standard_error": 0.08, "cells": 128, "mean_from_the_stack_with_no_layer": -0.143}, "r2SCAN": {"vacuum_step_hafnia_less_silica_eV": -1.747, "slab_gap_eV": 4.158, "highest_filled_state_shares": {"O": 0.94, "Si": 0.01, "Hf": 0.01, "Al": 0.01, "Ca": 0.03}, "lowest_empty_state_shares": {"O": 0.4, "Si": 0.0, "Hf": 0.6, "Al": 0.0, "Ca": 0.0}, "threshold_shift_V": 0.378, "largest_force_left_eV_per_angstrom": 0.073, "dopants": {"Al": {"effective_coordination_number": 3.88, "oxygen_bond_angstrom": 1.757, "share_of_its_oxygens_on_Si": 0.42, "share_of_its_oxygens_on_Hf": 0.5}, "Ca": {"effective_coordination_number": 4.45, "oxygen_bond_angstrom": 2.38, "share_of_its_oxygens_on_Si": 0.44, "share_of_its_oxygens_on_Hf": 0.61}}, "Si_O_Si_bridges": 43, "oxygens_on_one_Si": 11, "O_O_bonds": 0}, "structure_from_the_learned_potentials": {"cell_angstrom": [10.5, 10.5, 29.0], "elements": "O O Si O O O O Si Si O O Si O O O Si O O Si Si Si O O Si O O O Si O O Si Si O O O O O Si Si O O O Si Si O O Si O O Si O O O O O O O O O Si O Si Si O O O O Si Si O O Si Hf O O O Hf Hf O O O Hf O Hf O Hf Hf O O Hf Hf O O O O Hf O O O O Hf Hf O Hf Hf O O O O O O O O O Hf Hf Hf Hf O O O O O Hf O O Hf O O O O Hf O O O Hf Hf O O O Hf O O O O O Al O Al Ca O Al O O O Al O Ca O Ca Ca O", "tags": "100010111010110001101101111100110011101101010001000101011110010100001000112212121111212222222122211212122112112211121222122111111112122211221221111111111111111111", "positions_angstrom": [[10.021, 3.021, 10.331], [0.514, 7.755, 8.282], [7.578, 5.099, 6.321], [5.448, 2.96, 7.675], [10.072, 0.73, 11.649], [6.96, 9.418, 6.103], [9.866, 7.763, 12.498], [4.156, 3.833, 16.488], [2.647, 0.536, 9.719], [1.35, 4.02, 5.736], [2.894, 0.158, 11.292], [0.034, 3.964, 6.721], [1.292, 1.358, 9.692], [5.032, 10.064, 13.005], [3.249, 5.728, 5.966], [6.077, 6.374, 8.574], [7.47, 6.648, 5.747], [9.897, 6.384, 10.065], [10.27, 1.432, 10.177], [3.808, 7.034, 6.731], [7.132, 2.762, 11.95], [6.666, 2.04, 10.505], [5.039, 7.69, 5.902], [10.295, 3.612, 11.85], [1.698, 3.776, 11.348], [6.718, 1.664, 13.063], [5.098, 10.125, 10.355], [6.459, 5.728, 11.673], [6.71, 7.757, 8.007], [0.316, 5.029, 7.912], [6.51, 0.441, 10.049], [3.951, 6.902, 12.684], [4.504, 6.445, 8.105], [2.979, 3.756, 7.807], [8.645, 3.249, 12.264], [3.731, 8.18, 11.721], [10.316, 5.174, 12.318], [4.164, 3.02, 8.632], [9.549, 6.435, 11.648], [0.469, 2.687, 13.11], [4.05, 3.232, 5.484], [1.981, 5.893, 9.672], [5.555, 2.891, 6.068], [10.496, 1.104, 13.191], [9.461, 0.794, 8.914], [3.743, 1.508, 9.04], [9.966, 0.881, 7.385], [7.456, 10.166, 11.091], [0.534, 10.145, 7.072], [2.902, 4.169, 6.216], [2.411, 9.718, 8.812], [6.043, 6.161, 10.168], [6.595, 4.036, 5.556], [6.247, 4.159, 11.996], [0.008, 2.388, 7.108], [7.957, 6.237, 11.872], [5.575, 6.571, 12.795], [3.332, 5.569, 11.97], [9.412, 1.071, 14.401], [0.559, 6.25, 8.923], [9.084, 4.483, 6.155], [4.192, 9.74, 11.655], [1.488, 8.949, 7.726], [4.014, 3.976, 9.984], [8.576, 0.774, 6.575], [6.12, 1.372, 5.893], [6.996, 5.216, 7.856], [7.029, 0.372, 6.829], [2.715, 4.787, 10.625], [2.605, 8.134, 6.84], [6.599, 0.377, 8.454], [6.583, 7.89, 6.383], [8.091, 0.121, 15.568], [2.948, 9.076, 19.774], [6.548, 5.516, 23.508], [1.629, 0.268, 21.702], [4.222, 3.614, 19.384], [2.74, 9.015, 21.984], [4.169, 5.404, 16.114], [9.406, 3.767, 21.504], [0.133, 5.556, 19.195], [2.308, 6.514, 15.863], [8.228, 6.912, 14.899], [9.424, 3.954, 19.293], [4.106, 2.018, 23.472], [1.865, 9.238, 17.944], [0.153, 0.265, 23.089], [4.159, 0.269, 21.508], [9.354, 2.018, 23.464], [2.743, 2.018, 21.993], [7.99, 5.516, 21.98], [9.353, 5.521, 23.46], [6.549, 9.011, 23.509], [2.986, 2.048, 19.797], [1.297, 2.016, 23.516], [5.404, 0.263, 23.093], [4.156, 3.765, 21.509], [8.412, 7.514, 17.667], [0.119, 8.725, 18.791], [6.875, 3.764, 21.701], [4.177, 7.373, 19.278], [5.403, 7.263, 23.087], [1.036, 0.428, 16.634], [5.404, 3.764, 23.094], [7.992, 2.015, 21.986], [8.153, 5.531, 19.896], [3.598, 5.491, 19.802], [1.626, 3.766, 21.703], [5.604, 7.294, 17.857], [6.574, 9.235, 16.095], [9.403, 7.265, 21.497], [6.876, 0.265, 21.699], [0.253, 6.463, 16.363], [9.74, 8.961, 15.286], [6.993, 2.219, 17.986], [0.151, 3.766, 23.092], [6.828, 8.893, 18.133], [2.74, 5.518, 21.986], [1.295, 5.519, 23.51], [9.407, 0.27, 21.502], [8.268, 3.752, 17.681], [4.154, 7.264, 21.503], [6.548, 2.012, 23.513], [4.535, 0.306, 19.448], [5.465, 9.001, 19.698], [0.889, 0.595, 19.205], [9.506, 0.083, 19.35], [6.009, 0.318, 18.076], [5.62, 2.167, 19.653], [1.725, 4.744, 15.148], [3.368, 0.285, 17.744], [0.151, 7.266, 23.084], [8.214, 9.011, 19.842], [1.622, 7.266, 21.692], [4.106, 9.014, 23.459], [7.99, 9.015, 21.978], [1.744, 1.836, 17.939], [3.006, 3.52, 17.663], [6.874, 7.265, 21.691], [1.298, 9.013, 23.509], [9.468, 7.089, 19.387], [9.355, 9.017, 23.454], [4.104, 5.519, 23.464], [7.709, 9.524, 13.761], [6.908, 1.634, 16.03], [0.269, 3.099, 17.96], [9.334, 7.41, 16.188], [1.906, 8.651, 15.898], [8.81, 8.179, 13.793], [5.922, 6.98, 15.505], [3.435, 7.09, 14.196], [0.839, 9.868, 15.233], [4.013, 2.724, 15.339], [5.428, 3.594, 17.565], [1.18, 0.146, 13.729], [6.756, 10.458, 12.666], [8.569, 0.095, 17.568], [4.86, 0.594, 15.736], [2.77, 7.367, 17.811], [2.641, 3.601, 13.53], [10.229, 4.272, 15.999], [8.453, 1.94, 19.682]]}, "structure_after_r2SCAN": {"cell_angstrom": [10.5, 10.5, 29.0], "elements": "O O Si O O O O Si Si O O Si O O O Si O O Si Si Si O O Si O O O Si O O Si Si O O O O O Si Si O O O Si Si O O Si O O Si O O O O O O O O O Si O Si Si O O O O Si Si O O Si Hf O O O Hf Hf O O O Hf O Hf O Hf Hf O O Hf Hf O O O O Hf O O O O Hf Hf O Hf Hf O O O O O O O O O Hf Hf Hf Hf O O O O O Hf O O Hf O O O O Hf O O O Hf Hf O O O Hf O O O O O Al O Al Ca O Al O O O Al O Ca O Ca Ca O", "tags": "100010111010110001101101111100110011101101010001000101011110010100001000112212121111212222222122211212122112112211121222122111111112122211221221111111111111111111", "positions_angstrom": [[10.049, 3.027, 10.312], [0.514, 7.755, 8.282], [7.578, 5.099, 6.321], [5.448, 2.96, 7.675], [10.085, 0.715, 11.606], [6.96, 9.418, 6.103], [9.994, 7.748, 12.383], [4.37, 3.68, 16.262], [2.654, 0.533, 9.714], [1.35, 4.02, 5.736], [2.939, 0.156, 11.283], [0.034, 3.964, 6.721], [1.306, 1.361, 9.689], [5.094, 10.068, 13.014], [3.249, 5.728, 5.966], [6.077, 6.374, 8.574], [7.47, 6.648, 5.747], [9.887, 6.305, 10.032], [10.282, 1.438, 10.153], [3.808, 7.034, 6.731], [7.27, 2.749, 11.93], [6.853, 2.058, 10.462], [5.039, 7.69, 5.902], [10.414, 3.596, 11.825], [1.72, 3.793, 11.284], [6.81, 1.624, 12.995], [5.179, 10.226, 10.403], [6.542, 5.703, 11.643], [6.71, 7.757, 8.007], [0.316, 5.029, 7.912], [6.613, 0.469, 10.035], [4.034, 6.889, 12.596], [4.504, 6.445, 8.105], [2.979, 3.756, 7.807], [8.767, 3.233, 12.305], [3.848, 8.19, 11.656], [10.39, 5.155, 12.319], [4.164, 3.02, 8.632], [9.622, 6.393, 11.617], [0.6, 2.626, 13.058], [4.05, 3.232, 5.484], [2.0, 5.927, 9.644], [5.555, 2.891, 6.068], [10.603, 1.045, 13.121], [9.461, 0.794, 8.914], [3.743, 1.508, 9.04], [9.966, 0.881, 7.385], [7.546, 10.13, 11.028], [0.534, 10.145, 7.072], [2.902, 4.169, 6.216], [2.411, 9.718, 8.812], [6.074, 6.149, 10.163], [6.595, 4.036, 5.556], [6.362, 4.133, 11.969], [0.008, 2.388, 7.108], [8.027, 6.24, 11.861], [5.647, 6.537, 12.753], [3.393, 5.575, 11.89], [9.553, 1.02, 14.353], [0.559, 6.25, 8.923], [9.084, 4.483, 6.155], [4.253, 9.766, 11.647], [1.488, 8.949, 7.726], [4.043, 3.978, 9.974], [8.576, 0.774, 6.575], [6.12, 1.372, 5.893], [6.996, 5.216, 7.856], [7.029, 0.372, 6.829], [2.74, 4.811, 10.57], [2.605, 8.134, 6.84], [6.599, 0.377, 8.454], [6.583, 7.89, 6.383], [8.238, -0.022, 15.455], [3.191, 8.895, 19.554], [6.831, 5.328, 23.28], [1.912, 0.08, 21.474], [4.437, 3.445, 19.154], [3.023, 8.827, 21.756], [4.367, 5.244, 15.876], [9.688, 3.578, 21.276], [0.398, 5.363, 18.957], [2.446, 6.336, 15.699], [8.346, 6.807, 14.705], [9.678, 3.761, 19.052], [4.388, 1.83, 23.245], [2.091, 9.09, 17.739], [0.436, 0.076, 22.862], [4.442, 0.08, 21.28], [9.637, 1.829, 23.236], [3.026, 1.83, 21.765], [8.272, 5.327, 21.753], [9.635, 5.332, 23.232], [6.832, 8.823, 23.281], [3.221, 1.871, 19.568], [1.579, 1.828, 23.288], [5.687, 0.074, 22.865], [4.439, 3.577, 21.281], [8.642, 7.324, 17.473], [0.359, 8.54, 18.579], [7.158, 3.575, 21.474], [4.394, 7.179, 19.058], [5.686, 7.075, 22.859], [1.306, 0.302, 16.392], [5.686, 3.576, 22.866], [8.274, 1.827, 21.758], [8.423, 5.344, 19.666], [3.793, 5.308, 19.596], [1.909, 3.578, 21.475], [5.842, 7.06, 17.682], [6.741, 9.064, 15.966], [9.686, 7.076, 21.269], [7.159, 0.076, 21.471], [0.388, 6.225, 16.1], [9.865, 8.827, 15.119], [7.194, 2.063, 17.81], [0.434, 3.578, 22.864], [7.057, 8.67, 17.971], [3.022, 5.329, 21.759], [1.578, 5.33, 23.282], [9.69, 0.081, 21.274], [8.499, 3.566, 17.463], [4.437, 7.075, 21.275], [6.831, 1.824, 23.285], [4.789, 0.12, 19.231], [5.686, 8.791, 19.502], [1.157, 0.378, 18.955], [9.764, -0.1, 19.138], [6.346, 0.128, 17.994], [5.844, 2.024, 19.447], [1.942, 4.545, 14.964], [3.645, 0.105, 17.512], [0.434, 7.077, 22.856], [8.471, 8.828, 19.628], [1.905, 7.078, 21.464], [4.389, 8.825, 23.231], [8.272, 8.826, 21.751], [1.991, 1.669, 17.712], [3.224, 3.361, 17.433], [7.156, 7.077, 21.463], [1.58, 8.824, 23.281], [9.739, 6.89, 19.161], [9.638, 8.828, 23.226], [4.387, 5.33, 23.236], [7.806, 9.461, 13.633], [7.023, 1.456, 15.88], [0.499, 2.898, 17.726], [9.504, 7.22, 15.966], [1.971, 8.455, 15.74], [8.891, 8.114, 13.648], [6.087, 6.817, 15.35], [3.512, 7.06, 14.096], [0.971, 9.706, 15.056], [4.214, 2.563, 15.118], [5.637, 3.443, 17.34], [1.275, 0.035, 13.571], [6.837, 10.426, 12.592], [8.846, -0.052, 17.368], [4.999, 0.416, 15.456], [2.997, 7.201, 17.587], [2.854, 3.436, 13.364], [10.41, 4.009, 15.67], [8.704, 1.768, 19.484]]}, "run_times": ["melt and quench of 2 cells with the learned potential PET-MAD, 64 runs (162 atoms): 1,917 to 4,628 s each on 4 vCPUs (AMD EPYC, Intel Xeon).", "r²SCAN relaxation, 128 runs (162 atoms): 103 to 1,247 s each on 16 vCPUs (AMD EPYC, Intel Xeon).", "HSE06 single point, 4 runs (162 atoms): 404 to 486 s each on 16 vCPUs (AMD EPYC)."]}